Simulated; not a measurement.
{"formula": "FrCoO2", "space_group": "Cmcm", "property": "altermagnetism and spin splitting", "method": {"name": "r²SCAN+U (U = 2.3 eV on Co)", "program": "dft", "known_error": "Its classing of a given order agreed with a second analysis for all 137 antiferromagnets in our tests, so it is as sure as the calculated order and structure."}, "notes": ["The values leave out spin–orbit coupling.", "The remaining notes are on the crystal's structure and ground state.", "Nearly all the compounds of Fr from which the hull is built are copies of like elements' compounds, so a missing competing phase is likelier than usual.", "In our tests on oxides, the gap in r²SCAN with a U missed measured ones by 0.5 eV on average, and was about as often too wide as too narrow.", "r²SCAN+U can choose the wrong magnetic order, or give one to a crystal that really has none."], "caution": "The crystal's structure or ground state is in some doubt; see the notes after the results.", "structure": {"cell": {"a": 5.51, "b": 12.431, "c": 5.454}, "sites": [["Fr", "4c", 0, 0.1851, 0.25], ["Co", "4c", 0, 0.4985, 0.25], ["O", "8f", 0, 0.4019, 0.5028]], "relaxed_in": "r²SCAN+U (U = 2.3 eV on Co)", "starting_structure": "a guess, made by putting other elements into another crystal's structure, with its cell estimated from like compounds, by learned potentials and a fit to DFT's volumes"}, "values": {"is_altermagnet": false, "largest_spin_moment_within_a_sphere_μB": 1.72}, "ground_state": {"method": "r²SCAN+U", "program": "dft", "energy_above_hull_meV_per_atom": 17, "magnetic_order": "antiferromagnetic"}, "notes_on_the_results": {"notes": ["In the calculated order, spins are opposed in all of the Co–Co pairs at 2.73 Å. The real crystal's pattern can be another.", "It isn't an altermagnet, since an inversion takes one spin's atoms to the other's, which makes the two spins' bands the same at every k-point. None of the orders that were searched is one.", "The remaining notes are on the crystal's structure and ground state.", "The crystal's relaxation began in space group C2/c with 8 atoms in the primitive cell, and ended within 0.03 Å of the higher symmetry of space group Cmcm.", "The crystal lies 17 meV per atom above another structure of this formula, one built by analogy with a form of CsCoO₂, in space group Cmce."]}}